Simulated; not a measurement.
{"step": "SiOC(CF3)(CHC(CF3)(O))* → hfac* + Si*", "abbreviations": {"hfac": "hexafluoroacetylacetonate, C5HO2F6"}, "face": "Rh(111)", "about": "Part of a network of reactions for the thermal atomic layer deposition of Rh on itself. The slab was cut from the crystal at rev-vdW-DF2's lattice (a = 3.811 Å), and is 6.6 Å thick, with its lowest 50% of atoms held. In rev-vdW-DF2's tests of this slab with Cl, CO and an adatom, a finer k-mesh than the energies' moved an energy of adsorption by up to 0.01 eV (0.6%), a wider cell (where the site was the same) by 0.04 eV (2.1%), and more held layers by 0.06 eV (3.0%), where the percentages are of those energies' mean size. The clean slab has no moment in rev-vdW-DF2, but r²SCAN+rVV10 has a magnetic state that is 3 meV an atom lower, which isn't used.", "method": "Plane-wave PAW DFT in our DFT code. rev-vdW-DF2 made the structures and vibrations, from starts that learned potentials proposed, and r²SCAN+rVV10, optB88-vdW and RPBE are single points on those structures. optB88-vdW is close kin to rev-vdW-DF2, so their agreement shows little, and RPBE has no dispersion, so it binds large fragments too weakly. A star marks what is adsorbed. Each fragment is alone in its cell on a clean face, where a film that grows is crowded and rough. Energies are electronic, with no zero-point energy unless they say so. The slab is Rh100, with its lowest 50 atoms held, in a cell of 1.57 nm² by 25 Å, with a dipole correction. Its k-mesh is 2×2 shifted for structures and 3×3 for energies, which are extrapolated from a Gaussian smearing of 0.2 eV. Each energy had a search for lower electronic states. rev-vdW-DF2's also tested for a magnet, and the other methods have spin only where it found one. Wavenumbers are with the slab held still, so by the reduced mass the stretch of a bond to one of its atoms is too low, by up to about half where that atom is much the lighter. Reactants and products are each at their lowest found, and apart, from runs that aren't among those timed here. Atoms count as bonded within 1.22 times the sum of their covalent radii plus 0.1 Å, and hollows of different stacking aren't told apart.", "search": "The learned potential PET-MAD began 18 scans and 40 guesses with the bonds half made, and refined the lowest, which it also tried at 24 other places. Another learned potential climbed from 32 copies of the lowest tops. DFT tried 3 of the lowest paths, and a lower one may exist. Moves between sites and conformers are taken to be faster than the step. One calculator jumped between all these structures, which is the likely cause of any warning on its trajectory's energy.", "known_errors": ["Against 15 barriers of small molecules on Ru, Rh, Ir and NiAl, derived from measurements (three are those of functionals that match molecular beams, one of them RPBE), the mean absolute error was 0.41 eV (46% of the mean size) in rev-vdW-DF2, 0.50 (55%) in r²SCAN+rVV10, 0.35 (39%) in optB88-vdW and 0.16 (18%) in RPBE. On average rev-vdW-DF2 put the 7 from the gas 0.56 eV (77%) too low, the 5 splittings on the surface 0.29 eV (31%) too low and the 3 recombinations 0.28 eV (22%) too high. In rev-vdW-DF2, 29 differences between them of over 0.2 eV (0.87 on average) were 58% off, and 86% had the right sign. So rev-vdW-DF2 missed our pass mark (0.2 eV and 25%, with differences under 50% off and 85% right in sign). RPBE met it. Trends between faces are barely tested. No measured case had a halogen, a precursor or a large ligand, or was on Mo or a silicide.", "A random 162 steps were searched again on PET-MAD alone, about three times as hard and from another seed. In rev-vdW-DF2 its top was over 0.1 eV lower (about 14% of a typical barrier) in 24, and that much higher in 11. Only 10 of the lower ones were converged saddles that lead to the products, and those were at most 0.5 eV lower.", "As a test of the program alone, VASP made r²SCAN+rVV10 single points on the same structures for 1099 steps of smaller fragments without spin. Its barriers differed from our DFT code's by a mean 0.004 eV (0.6% of their mean size), and by at most 0.03."], "outcome": "The top is a saddle that was converged on DFT's forces, with a negative curvature along its mode. DFT relaxations from its two sides gave the structures before and after it. Those could stop at 0.05 eV/Å, so either may be a shelf and no true minimum.", "top_above_the_reactants_eV": {"rev-vdW-DF2": 0.68, "r²SCAN+rVV10": 0.8, "optB88-vdW": 0.66, "RPBE": 0.78, "range": "0.14 eV, 19% of their mean size (0.14 eV without RPBE)"}, "reaction_energy_eV": {"rev-vdW-DF2": 0.31, "r²SCAN+rVV10": 0.3, "optB88-vdW": 0.31, "RPBE": 0.35, "range": "0.05 eV, 16% of their mean size (0.01 eV without RPBE)", "signs": "agree"}, "rates": {"about": "By transition-state theory, at kT/h over the highest in free energy of the top and the two sides, with no tunnelling, diffusion or count of equivalent paths. Where two fragments meet, a constant is per site, and is to be multiplied by both coverages. The adsorbate's atoms vibrate harmonically on a rigid slab, with imaginary modes and those under 50 cm⁻¹ raised to that, which understates the entropy of what is loosely bound.", "°C": [200, 300, 400], "forward": {"rev-vdW-DF2_zero_point_change_to_the_top_eV": -0.03, "rev-vdW-DF2_prefactor_over_the_top_at_300_°C_per_s": "7.0e+12", "log10_rate_constant_per_s": {"rev-vdW-DF2": [5.9, 7.2, 8.0], "r²SCAN+rVV10": [4.7, 6.1, 7.1], "optB88-vdW": [6.1, 7.3, 8.2], "RPBE": [4.8, 6.2, 7.3], "range": [1.4, 1.2, 1.1], "range_without_RPBE": [1.4, 1.2, 1.1]}}, "backward": {"rev-vdW-DF2_zero_point_change_to_the_top_eV": -0.01, "rev-vdW-DF2_prefactor_over_the_top_at_300_°C_per_s": "4.0e+12", "log10_rate_constant_per_s": {"rev-vdW-DF2": [8.8, 9.5, 10.0], "r²SCAN+rVV10": [7.5, 8.4, 9.0], "optB88-vdW": [9.0, 9.7, 10.1], "RPBE": [8.1, 8.9, 9.4], "range": [1.5, 1.3, 1.1], "range_without_RPBE": [1.5, 1.3, 1.1]}}}, "in_rev-vdW-DF2": {"apart": {"SiOC(CF3)(CHC(CF3)(O))*": "O to 2 Rh; C to 1 Rh (×3); Si to 3 Rh", "hfac*": "O to 1 Rh; C to 1 Rh (×3); O to 2 Rh", "Si*": "Si to 3 Rh"}, "along_the_path": {"before": {"eV_against_the_top_on_the_structures_mesh": -0.17, "parting_O6–Si7_Å": 1.83, "bonded": "O to 2 Rh; C to 1 Rh (×3); O to 1 Rh; Si to 3 Rh"}, "top": {"eV_against_the_top_on_the_structures_mesh": 0.0, "parting_O6–Si7_Å": 2.56, "bonded": "O to 2 Rh; C to 1 Rh (×3); O to 1 Rh; Si to 3 Rh"}, "after": {"eV_against_the_top_on_the_structures_mesh": -0.27, "parting_O6–Si7_Å": 3.45, "bonded": "O to 2 Rh; C to 1 Rh (×3); O to 1 Rh; Si to 3 Rh"}}, "at_the_top": {"bonds_to_the_slab_Å": {"O1–Rh(s)": [2.15, 2.19], "C2–Rh(s)": [2.08], "C3–Rh(s)": [2.16], "C5–Rh(s)": [2.22], "O6–Rh(s)": [2.07], "Si7–Rh(s)": [2.27, 2.28, 2.81]}, "own_bonds_Å": {"O1–C2": 1.4, "C2–C3": 1.5, "C3–C5": 1.43, "C5–O6": 1.33, "C5–C8": 1.53, "C8–F9": 1.35, "C8–F10": 1.35, "C8–F11": 1.36, "C2–C12": 1.54, "C12–F13": 1.35, "C12–F14": 1.36, "C12–F15": 1.36}, "bader_charge_e": -0.25, "bader_charges_e": {"O1": -0.91, "C2": 0.46, "C3": -0.08, "C5": 0.61, "O6": -1.03, "Si7": 0.9, "C8": 1.74, "F9": -0.61, "F10": -0.64, "F11": -0.64, "C12": 1.75, "F13": -0.64, "F14": -0.64, "F15": -0.61}, "work_function_eV": {"clean": 5.42, "with_it": 5.61}, "d_band_centre_of_the_bonded_atoms_when_clean_eV": -1.77, "largest_move_of_a_slab_atom_Å": 0.25, "wavenumbers_cm-1": "86i 39 52 57 62 66 80 122 151 187 199 233 241 246 298 328 342 362 385 436 443 458 494 502 537 558 597 645 683 690 767 802 874 971 1012 1059 1062 1077 1096 1118 1185 1195 1258 1377 3023", "structure_Å": "O1 0.00 0.00 1.71; C2 -1.28 0.51 1.94; C3 -2.26 -0.61 2.15; H4 -1.83 -1.50 2.64; C5 -3.68 -0.43 2.25; O6 -4.27 0.75 2.10; Si7 -6.36 2.19 1.81; C8 -4.45 -1.38 3.16; F9 -4.41 -0.92 4.44; F10 -3.96 -2.64 3.17; F11 -5.77 -1.45 2.82; C12 -1.21 1.56 3.06; F13 -2.33 2.31 3.18; F14 -0.17 2.42 2.88; F15 -1.00 0.94 4.26; Rh(s) 0.94 1.09 0.07; Rh(s) -0.34 -1.26 0.01; Rh(s) -1.75 1.17 0.03; Rh(s) -3.10 -1.20 0.25; Rh(s) -4.44 1.12 0.07; Rh(s) -7.22 1.06 0.04; Rh(s) -5.79 3.54 0.06"}}, "notes": ["Whatever has over nine atoms other than H is in a wider cell than the rest. Each energy is taken against its own cell's clean slab."], "run_times": ["a search for a fragment's poses with the learned potential PET-MAD (115 atoms): 1,595 s on 16 vCPUs (Intel Xeon).", "a search for a step's saddles with the learned potential PET-MAD (115 atoms): 721 s on 16 vCPUs (AMD EPYC).", "rev-vdW-DF2 search for a saddle and its ends in our DFT code, with the learned potential PET-MAD choosing the steps (115 atoms): 1,719 s on 16 vCPUs (AMD EPYC).", "rev-vdW-DF2 relaxation of a slab in our DFT code (100 atoms): 59 s on 16 vCPUs (AMD EPYC).", "rev-vdW-DF2 single point on a slab in our DFT code, with a search for lower electronic states, 3 runs (100 to 115 atoms): 37 to 1,087 s each on 16 vCPUs (AMD EPYC).", "r²SCAN+rVV10 single point on a slab in our DFT code, with a search for lower electronic states, 2 runs (100 to 115 atoms): 352 to 462 s each on 16 vCPUs (AMD EPYC).", "optB88-vdW single point on a slab in our DFT code, with a search for lower electronic states, 2 runs (100 to 115 atoms): 75 to 466 s each on 16 vCPUs (AMD EPYC, Intel Xeon).", "RPBE single point on a slab in our DFT code, with a search for lower electronic states, 2 runs (100 to 115 atoms): 57 to 106 s each on 16 vCPUs (AMD EPYC).", "searches for saddles and their ends with a learned potential, and not DFT (115 atoms): 23 s on one shared H100.", "rev-vdW-DF2 force constants of an adsorbate by finite differences in our DFT code, 3 runs (115 atoms): 1,276 to 2,192 s each on 16 vCPUs (AMD EPYC, Intel Xeon)."]}